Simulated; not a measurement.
{"film": "amorphous Ga₂O₃", "defect": "an oxygen vacancy", "series": "Oxygen vacancies in amorphous Ga₂O₃, from site to site", "method": "Plane-wave PAW DFT in our DFT code, at the one k-point (¼, ¼, ¼) and at the film's own fixed lattice. r²SCAN found the structures, with the middle of a smooth cutoff at 330 eV in the searches and then at 540 eV. HSE06, DD-PBE0 and HISS are single points at those structures, at 510 eV. DD-PBE0 has 1/ε∞ = 0.307 of exact exchange, by the film's calculated ε∞, and HISS is a double range-separated hybrid. An even number of electrons was relaxed without spin, and then tested for a lower magnetic state in r²SCAN, but in the hybrids only at saddles with a narrow gap. \"HSE06, relaxed\" is no single point, but has each structure converged again in HSE06. At each charge DFT relaxed starting structures about the site, and for a full shell that stayed there a learned potential proposed more. The lowest form at the site was taken, which needn't be the lowest in the cell. Where hops were searched, it then settled, step by step, into any lower minimum that it reaches with its electrons kept, either over less than 0.2 eV or, if that minimum is no hop away, by a way no higher than its lowest hop. Values are for the settled form unless they say otherwise. A vacancy lies at that O site of the perfect film which is left over when all O are matched to those by the least movement, so it can move while trapped electrons stay on some of the same metals. An ionised one often settles at another site, and its main level then includes that move. Annealing, which wasn't done, would let an ionised one find lower sites and the glass close up further about it, and so raise its levels. A formation energy has the Fermi level at the conduction edge, counts O from ½O₂ and H from ½H₂ at rest, and has Kumagai and Oba's correction for a charge's images. A level (q/q′) is the Fermi level at which those charges tie. Levels are counted from the same method's conduction edge in the perfect cell, with its atoms at rest, so a negative one is in the gap and a positive one in the band. That edge is at Γ, from a 2×2×2 mesh. Electrons that spread over more than a quarter of the atoms are the band's, and give no value. Atoms' shares and charges, lengths and harmonic wavenumbers are r²SCAN's. A free energy adds the ideal gas and three modes for each atom that comes or goes, and no other change in the film's vibrations or edges. To see whether the glass itself had relaxed, each full shell's form was undone, with any missing O put back in the best of up to 25 holes. A form one hop away wasn't, and may include such a gain. It's the end of one of the lowest few hops, and others may end lower. In, Ga and Zn count as bonded to O within 2.65, 2.35 and 2.5 Å, and to H within 2.45, 2.2 and 2.25. A bond to O is broken or made if it passes that by 0.15 Å on both sides. Coordinates are in Å from the O, the vacant site, the H or the middle of two H.", "film's_making": "The film is modelled by 8 cubic, periodic and stoichiometric cells of 180 atoms, with no surface and no hydrogen of their own. A learned potential cooled each from a melt, at 10 K/ps from 1,900 to 700 K, at no pressure. r²SCAN relaxed the cells to zero pressure, though a cube keeps a shear stress of about 1 GPa, and aged them: it put a vacancy (neutral, and +2) or a proton at each O, or a hydride beside each metal atom, relaxed, undid that and relaxed again, and kept any form that was over 0.04 eV lower with no O–O or metal–metal bond. A wider search can still find lower ones. A sputtered or ALD film isn't made so, and its structure may differ.", "known_errors": "At 34 sites r²SCAN's search was repeated with twice the effort and another seed. Of their 60 forms, 49 kept their energy within 0.05 eV. Seven came out lower, by up to 0.4 eV (about 30% of r²SCAN's gap), and four higher, by up to 0.75. Forms in five compositions were relaxed again in cells eight times as large, in r²SCAN at the lower cutoff and with no new search. Some bare vacancies then gave their electrons to the band, and fell by 0.4 to 1.5 eV (30% of r²SCAN's gap or more), so the small cell can hold forms that a film wouldn't. They were all three neutral ones whose filled level lay within 0.3 eV of the conduction edge, three of 13 from there to 0.7, and seven of nine at +1 within 0.6, but none of 13 deeper forms. With electrons kept at the defect, 39 levels moved by 0.05 eV (root mean square; 4% of that gap), and 81 formation energies by 0.06, but 20 others, in which more than five atoms move over 0.5 Å, by 0.18 (15%). At the same structures, 16 r²SCAN levels differed in VASP by 0.04 eV, and 40 formation energies by 0.07 (root mean squares; 3 and 5% of the gap). From each method's conduction edge, 29 levels lay on average 0.57 eV higher in r²SCAN than in the RPA with G₀W₀'s edge, and 0.40 higher in HSE06 (19 and 14% of G₀W₀'s gap). DD-PBE0's and HISS's differed from the RPA's by 2 and 5% of it (root mean squares), though their gaps are 17% wider. Where the ionised vacancy barely stays at its site, how far it settles depends on the search. ", "lab_check": "We found no measured thermodynamic level or formation energy of this defect in an amorphous film, so those and their trends with composition are unchecked. In crystalline ZnO, each method makes the vacancy deep, with no stable +1 charge, as is observed. Its filled level's depth there was 32% (1.0 eV) less than its absorption peak's energy in HSE06, which misses our bar of 0.8 eV, and 9 to 11% less in DD-PBE0 and HISS. With no bar set, 53 neutral vacancies' filled levels in amorphous InGaZnO₄ were compared with the mean optical depths of states in two sorts of transistor, which were put down to vacancies only by comparison with DFT. On average HSE06's were 17 and 31% too shallow, DD-PBE0's 36 and 13% too deep, and HISS's within 15%. HSE06's gap of amorphous InGaZnO₄ is 21% under measured ones, and DD-PBE0's and HISS's are 8 to 9% over.", "cell": {"atoms": "Ga72 O108", "side_Å": 12.82, "film's_density_g/cm³": 5.26}, "site": "cell 4, site 179 (Ga3), an O that was chosen at random, apart from its cell's others", "that_O_in_the_perfect_film": {"its_metals_(and_how_many_O_each_has)": "Ga at 1.84 Å (4 O), Ga at 1.91 Å (4 O), Ga at 1.92 Å (5 O)", "Bader_charge_e": -1.32, "electron's_potential_energy_over_the_mean_at_O_eV": -0.23, "atoms_within_3.5_Å_xyz": "O 0.00 0.00 0.00; Ga -1.61 -0.52 0.71; Ga 1.00 -0.19 -1.62; Ga 1.47 -0.02 1.23; O 2.55 -0.48 -0.59; O -0.93 -2.01 1.65; O 1.13 1.62 -2.08; O 1.98 1.78 1.29; O 0.49 0.02 2.97; O -2.72 -1.42 -0.47; O 0.59 -1.78 -2.52; O 1.92 -1.78 1.76; O -2.40 0.58 2.04; O -1.77 1.38 -2.58"}, "cell's_gap_eV": {"r²SCAN": 2.46, "HSE06": 3.62, "DD-PBE0": 4.93, "HISS": 4.68, "HSE06, relaxed": 3.64}, "calculated_static_permittivity_in_the_correction": 11.1, "charges": [{"charge": "+2", "starting_structures": "28, of which 3 went to another place or bonding", "film's_change": {"furthest_move": "O by 1.29 Å", "move_over_0.5_Å": "6 O and 6 Ga", "bonds_broken": "5 Ga–O", "bonds_made": "9 Ga–O"}, "atoms_within_3.5_Å_xyz": "O 2.16 -0.85 -0.11; Ga -2.28 -0.37 0.74; Ga 1.88 0.05 1.58; O -1.11 -1.73 1.48; Ga 1.79 -0.38 -1.85; O 1.19 1.41 -1.95; O 1.85 1.91 1.09; O 0.48 0.15 2.97; O -2.75 -1.37 -0.67; O 1.74 -1.79 2.06; O 0.91 -1.84 -2.62; O -1.77 1.39 -2.50; O -3.20 1.29 -0.09; O -2.55 0.69 2.23; Ga 1.89 2.76 -0.91", "formation_energy_eV": {"r²SCAN": 5.34, "HSE06": 5.69, "DD-PBE0": 6.86, "HISS": 6.89, "HSE06, relaxed": 5.73}, "of_which_the_images'_correction_in_r²SCAN_eV": 0.44, "a_lower_form_one_hop_away": {"hop": "the vacancy moves", "barrier_in_r²SCAN_eV": 0.5, "formation_energy_eV": {"r²SCAN": 3.35, "HSE06": 3.56, "DD-PBE0": 4.66, "HISS": 4.49, "HSE06, relaxed": 3.6}}}, {"charge": "+1", "starting_structures": "8", "trapped_electrons": {"of_the_highest_filled_level": "Ga with 3 O has 50% (and gains 0.59 e)"}, "film's_change": {"furthest_move": "O by 1.06 Å", "move_over_0.5_Å": "2 O and 5 Ga", "bonds_broken": "3 Ga–O", "bonds_made": "4 Ga–O"}, "trapped_electrons'_Kohn–Sham_level_eV": {"r²SCAN": -1.31, "HSE06": -1.91, "DD-PBE0": -3.05, "HISS": -2.57, "HSE06, relaxed": -1.93}, "formation_energy_eV": {"r²SCAN": 4.79, "HSE06": 4.94, "DD-PBE0": 5.57, "HISS": 5.75, "HSE06, relaxed": 4.96}, "of_which_the_images'_correction_in_r²SCAN_eV": 0.1}, {"charge": "0", "starting_structures": "28", "trapped_electrons": {"of_the_highest_filled_level": "Ga with 3 O has 25% (and gains 0.69 e), Ga with 3 O has 20% (and gains 0.57 e)", "closest_of_those_metals": "Ga–Ga at 2.49 Å, against 3.17 in the perfect film"}, "film's_change": {"furthest_move": "O by 2.42 Å", "move_over_0.5_Å": "2 O and 6 Ga", "bonds_broken": "5 Ga–O", "bonds_made": "7 Ga–O"}, "atoms_within_3.5_Å_xyz": "Ga 0.99 -0.01 1.27; Ga -1.40 -0.42 0.69; O 0.97 1.42 -1.78; O 2.13 1.40 0.99; O -0.92 -2.03 1.71; Ga 1.41 -0.17 -2.60; O -2.60 -1.40 -0.41; O 2.06 -1.55 1.53; Ga 1.83 2.48 -0.59; O 0.43 -0.02 3.12; O -2.43 0.62 2.04; O -1.81 1.37 -2.61", "trapped_electrons'_Kohn–Sham_level_eV": {"r²SCAN": -1.99, "HSE06": -2.74, "DD-PBE0": -3.89, "HISS": -3.43, "HSE06, relaxed": -2.74}, "formation_energy_eV": {"r²SCAN": 3.5, "HSE06": 3.3, "DD-PBE0": 3.34, "HISS": 3.5, "HSE06, relaxed": 3.29}}], "level_(+2/0)_from_the_conduction_edge_eV": {"r²SCAN": -0.92, "HSE06": -1.2, "DD-PBE0": -1.76, "HISS": -1.69, "HSE06, relaxed": -1.22}, "that_level_with_the_lower_forms_one_hop_away_eV": {"r²SCAN": 0.08, "HSE06": -0.13, "DD-PBE0": -0.66, "HISS": -0.5, "HSE06, relaxed": -0.16}, "stable_charge_at_the_conduction_edge,_before_any_hop": {"r²SCAN": "0", "HSE06": "0", "DD-PBE0": "0", "HISS": "0", "HSE06, relaxed": "0"}, "those_methods_agree_on_it": true, "levels_with_every_charge_at_the_chosen_site_eV": {"(+2/+1)": {"r²SCAN": -0.55, "HSE06": -0.75, "DD-PBE0": -1.29, "HISS": -1.14, "HSE06, relaxed": -0.78}, "(+1/0)": {"r²SCAN": -1.29, "HSE06": -1.64, "DD-PBE0": -2.23, "HISS": -2.25, "HSE06, relaxed": -1.67}}, "correlation_energy_U_there,_the_second_electron's_level_less_the_first's_eV": {"r²SCAN": -0.74, "HSE06": -0.89, "DD-PBE0": -0.94, "HISS": -1.11, "HSE06, relaxed": -0.89}, "notes": ["At charge +2, the film doesn't go back once the defect is undone, but in r²SCAN stays 0.10 eV over where it began.", "In r²SCAN, the other charge is the stable one after that hop."], "note_on_the_runs": "A run of rough relaxations has up to four, with the time of all and the steps of the longest.", "run_times": ["rough r²SCAN relaxations of a search, in our DFT code, 45 runs (179 to 180 atoms): 51 to 800 s each on 8 vCPUs (AMD EPYC, Intel Xeon).", "relaxations with a learned potential, and not DFT, 2 runs (179 atoms): 6 to 7 s each on one shared H100.", "r²SCAN relaxation and single point, in our DFT code, 5 runs (179 to 180 atoms): 229 to 339 s each on 8 vCPUs (AMD EPYC).", "single points in HSE06, DD-PBE0, HISS, with the search for lower states, in our DFT code, 4 runs (179 to 180 atoms): 36 to 81 s each on one H200.", "HSE06 relaxation and single point, in our DFT code, 4 runs (179 to 180 atoms): 18 to 39 s each on one H200.", "rough r²SCAN relaxations of a search, in our DFT code, 6 runs (179 atoms): 249 to 460 s each on 4 vCPUs (AMD EPYC, Intel Xeon).", "the molecule O₂ in each method, in our DFT code (2 atoms): 46 s on one H200.", "r²SCAN force constants by finite differences, in our DFT code (180 atoms): 285 s on 8 vCPUs (AMD EPYC).", "rough r²SCAN relaxations of a search, in our DFT code (180 atoms): 8 s on one H200.", "r²SCAN relaxation and single point, in our DFT code (180 atoms): 11 s on one H200.", "single points in r²SCAN, HSE06, DD-PBE0, HISS, with the search for lower states, in our DFT code (180 atoms): 122 s on one H200.", "single points in HSE06, with the search for lower states, in our DFT code (180 atoms): 39 s on one H200."]}